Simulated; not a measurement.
{"what": "The least recoil energy that knocks ZnCl off a surface, as in sputtering and in the ion step of plasma atomic layer etching", "surface": "bare amorphous InGaZnO₄, then modified (added HCl: 1 in the cell, or 0.9 per nm²)", "kick": "It's given to the group ZnCl, led by its Zn, with ligands that it shared with its neighbours, along the outward normal. All its atoms get the same velocity, whereas a real collision usually hits one. Of a recoil of the Zn alone, only 65% would be the motion of the group as a whole, so its threshold could be quite different.", "series": "Other records change the material, its ending, the modifier, its coverage, the kicked atoms or the angle.", "method": "Born–Oppenheimer molecular dynamics in plane-wave PAW DFT, with r²SCAN in VASP, a cutoff of 400 eV and no dipole correction. It has Γ alone, Gaussian smearing of 0.08 eV, whose free energy it follows, and the PAW files Cl, Ga_d, H, In_d, O and Zn.", "search": "The kicked atoms are given one common velocity, and the rest start still, at 0 K. Velocity Verlet moves them on VASP's forces, with no thermostat and a time step that keeps each move under about 0.1 Å. As bonds stretch, the electrons are solved again from spin-polarised starts, and a lower state is taken. A trial near the threshold then goes back to about where that state became the lower. The energy that it still gains is added to the outward motion of the kicked atoms and their ligands. A trial ends once the leading atom has turned back, or has come clear, with whatever it carries, by 2.5 Å more than the covalent radii's sum and at least 4 Å, or by 0.8 Å less once it's over the whole slab and pulled by under 0.2 eV/Å. One that does neither in 1.6 ps or 700 steps, or that nears the slab's next image, counts as not leaving. One that is clear counts as leaving if it has energy to spare. That is its kinetic energy along the normal, less the binding that remains and the numerical drift of the total energy, of which a hot molecule, or one with atoms that weren't kicked, is charged only its rise's share. The binding comes from the slab and the fragment calculated apart, each neutral and as it stands. Kicks are tried until one that takes it off and one that doesn't lie within 6%. That assumes that a stronger kick never does less, which can fail where the atom runs into others or can take them with it. Where that seemed likely, a weaker kick was tried too.", "limits": "This is one site and one direction, and counts only the first flight. What leaves is taken to be neutral, and the electrons stay in their lowest state that was found. Their total spin is free to change, which a real flight may be too quick for, and would then cost more. There are no vibrations, which would spread the threshold, and no spin–orbit coupling, which would lower it for a heavy open-shell atom. It isn't the ion energy at which sputtering begins, since an ion passes on only part of its energy, and that has to be turned outwards.", "check_against_measurements": "Three thresholds in r²SCAN were checked against electron-beam damage. A threshold's largest part is the energy to free an atom, which was checked by 24 elements' cohesive energies, without zero-point or spin–orbit terms. In r²SCAN those are a mean of 0.36 eV (6%) off, and the differences between elements 0.51 eV (25%), of which 94% have the right sign. The three thresholds meet the marks that were set beforehand, and those differences miss theirs, of 20%. Neither check has a surface of this sort, so it's unchecked.", "slab": "Ga₁₂In₁₂Zn₁₂ClH₇O₅₁, over 116 Å². The slab was cut from a glass that the learned potential PET-MAD-S 1.6 quenched from the melt, and that r²SCAN+rVV10 relaxed to zero stress. Its lower part is held, and carries three split water molecules. That potential placed the water, and annealed the slab, and r²SCAN+rVV10 then chose among several forms. Of the surface before its modification: This is one patch of 1.2 nm² of one glass, whose sites differ from each other and from other patches'. The modified layer is the lowest, in r²SCAN+rVV10 in our DFT code, of those that learned potentials proposed after 4,656 trial structures. A plasma leaves a layer that is less ordered, and often thicker. Its lattice is r²SCAN+rVV10's, from our DFT code. Its free atoms were relaxed in r²SCAN in VASP, to a largest force of 0.03 eV/Å.", "threshold_in_r²SCAN": {"eV": 9.36, "between_eV": [9.105, 9.606], "found": "as the middle of those two kicks, to within 2.7%", "the_Zn_leaves_just_above_it_as": "ZnCl", "ratio_to_the_frozen_removal_energy": 1.33}, "the_kicked_atoms": {"about": "In r²SCAN, before the kick. Bonds are judged by distance, up to 1.25 times the covalent radii's sum, but none is counted between a compound's cations, and only one for an H on a non-metal. Bader's charges scatter by about 0.1 e between like atoms.", "kicked_mass_Da": 100.8, "depth_of_the_Zn_under_the_highest_atom_Å": 1.42, "bonds_to_the_rest_Å": {"Zn–O": [1.91, 1.92, 2.11], "Cl–Zn": [2.33]}, "bonds_within_the_group_Å": {"Zn–Cl": [2.39]}, "Bader_charges_e": {"the_kicked_Zn": 1.28, "the_whole_group": 0.66, "mean_of_the_atoms_that_hold_it": {"O": -1.25, "Zn": 1.27}}, "the_slab's_gap_on_these_k_points_eV": 1.8}, "frozen_removal_energy": {"about": "The energy to take the kicked atoms far away with every atom frozen, theirs and the slab's, as single points on the r²SCAN structure. The slab and the free atoms are each neutral, and each the lowest that a few starting spins led to. The other methods start from r²SCAN's electronic states, and only rVV10 has long-range dispersion. Nothing relaxes, so it's more than a desorption energy.", "eV": {"r²SCAN": 7.06, "r²SCAN+rVV10": 7.35, "PBEsol": 6.95, "RPBE": 5.39, "HSE06": 6.77}, "the_methods": "agree that it costs energy", "spread_eV": 1.96, "spread_%_of_r²SCAN's": 27.8, "moments_in_r²SCAN_μB": {"free ZnCl": 1, "the slab that is left": 1.0}}, "trials_in_r²SCAN": [{"kick_eV": 9.105, "outcome": "the Zn turned back", "after_fs": 216, "steps_calculated": 144, "highest_rise_of_the_group's_centre_Å": 3.5, "gained_by_changes_of_spin_state_eV": 0.01, "drift_of_the_total_energy_%_of_the_kick": 2.1}, {"kick_eV": 9.606, "outcome": "ZnCl leaves", "after_fs": 222, "steps_calculated": 148, "highest_rise_of_the_group's_centre_Å": 4.44, "kinetic_energy_along_the_normal_eV": 0.44, "binding_that_remains_eV": 0.15, "spare_eV": 0.24, "gained_by_changes_of_spin_state_eV": 0.01, "drift_of_the_total_energy_%_of_the_kick": 1.1}, {"kick_eV": 10.18, "outcome": "ZnCl leaves", "after_fs": 172, "steps_calculated": 115, "highest_rise_of_the_group's_centre_Å": 4.41, "kinetic_energy_along_the_normal_eV": 1.36, "binding_that_remains_eV": 0.16, "spare_eV": 1.15, "gained_by_changes_of_spin_state_eV": 0.02, "drift_of_the_total_energy_%_of_the_kick": 0.9}], "the_slowest_flight_that_left": {"about": "In r²SCAN, after the kick of 9.606 eV. The rise, the kinetic energy and the pull are along the normal, for the centre of mass of the kicked atoms with any ligands that hung on them, less any that have broken away. Their moment is that within the PAW spheres, which hold only part of it.", "columns": ["fs", "rise_Å", "kinetic_energy_eV", "the_cell's_potential_energy_eV", "pull_back_eV_per_Å", "moment_μB"], "rows": [[13.3, 0.56, 8.63, 0.93, 2.76, 0.0], [25.3, 1.03, 7.19, 2.17, 3.42, 0.0], [40.3, 1.55, 5.43, 3.66, 3.43, 0.0], [56.8, 2.04, 3.87, 4.87, 3.01, 0.0], [76.3, 2.52, 2.63, 5.52, 2.15, 0.0], [100.3, 3.0, 1.73, 6.16, 1.76, 0.12], [133.3, 3.52, 0.93, 6.69, 1.22, 0.25], [175.3, 4.0, 0.54, 7.24, 0.59, 0.34]], "hardest_pull_eV_per_Å": 3.48, "at_a_rise_of_Å": 1.35, "as_ZnCl_comes_clear": {"angle_from_the_normal_deg": 50, "kinetic_energy_of_its_sideways_motion_eV": 0.64, "kinetic_energy_of_its_rotation_and_vibration_eV": 0.47, "kinetic_energy_of_the_slab_eV": 1.21, "largest_move_of_an_atom_of_the_slab_Å": 0.98}}, "tests_of_the_method": {"The frozen removal energy in r²SCAN on a shifted 2×2 mesh": {"eV": 7.08, "difference_eV": 0.02, "difference_%": 0.3}, "The frozen removal energy in r²SCAN with harder or semicore PAW files at 600 eV": {"eV": 7.06, "difference_eV": 0.0, "difference_%": 0.0}}, "structure": {"about": "In Å, with atoms counted from 0.", "cell": [[10.829, 0.0, 0.0], [0.318, 10.751, 0.0], [0.0, 0.0, 25.7]], "symbols": ["O", "O", "Zn", "Zn", "O", "In", "In", "O", "O", "O", "Zn", "O", "O", "In", "Ga", "Ga", "O", "O", "O", "O", "O", "Zn", "O", "In", "In", "O", "O", "O", "O", "In", "O", "In", "Zn", "O", "Ga", "Zn", "In", "O", "Zn", "O", "O", "H", "H", "O", "H", "H", "O", "H", "H", "In", "O", "O", "O", "O", "Ga", "O", "O", "Zn", "O", "O", "Ga", "O", "O", "O", "O", "Ga", "Ga", "In", "Zn", "O", "Zn", "In", "In", "Ga", "O", "O", "O", "O", "Ga", "O", "O", "Zn", "O", "Zn", "O", "O", "O", "O", "O", "Ga", "O", "Ga", "Ga", "Cl", "H"], "positions": [[8.868, 9.608, 3.05], [4.489, 2.702, 5.114], [3.717, 7.121, 3.902], [6.086, 3.032, 4.03], [6.423, 4.947, 3.963], [3.377, 4.463, 5.578], [2.622, 1.39, 5.402], [1.716, 3.176, 5.243], [3.888, 10.652, 4.162], [0.259, 7.92, 5.051], [0.766, 6.134, 4.088], [2.601, 5.678, 4.016], [10.501, 5.272, 5.447], [7.698, 0.346, 4.124], [4.83, 9.322, 5.173], [9.493, 8.29, 4.071], [5.386, 7.717, 4.442], [3.435, 8.628, 6.243], [8.09, 4.944, 6.619], [6.345, 10.305, 5.376], [8.415, 7.617, 5.45], [1.709, 9.127, 5.236], [9.246, 10.39, 5.787], [6.727, 6.307, 5.645], [10.23, 7.105, 6.838], [7.258, 2.042, 5.269], [2.184, 5.177, 7.183], [3.678, 0.929, 7.12], [9.913, 2.411, 6.734], [0.573, 3.853, 6.89], [4.987, 5.459, 6.582], [7.68, 9.351, 6.783], [4.381, 7.154, 7.381], [0.994, 0.127, 5.881], [10.218, 0.599, 6.681], [8.079, 2.971, 6.749], [5.629, 1.426, 6.6], [6.286, 7.765, 7.385], [2.419, 8.978, 7.968], [6.467, 2.804, 7.964], [10.09, 6.826, 2.95], [9.985, 6.903, 2.0], [9.552, 5.044, 5.396], [6.706, 1.677, 2.732], [6.159, 1.301, 2.038], [6.772, 5.285, 3.134], [2.513, 8.651, 3.381], [1.832, 8.44, 2.737], [3.297, 10.146, 3.561], [2.384, 5.424, 9.214], [0.6, 8.429, 7.955], [3.251, 7.331, 8.948], [10.431, 5.507, 8.208], [7.148, 5.664, 9.172], [10.2, 9.229, 9.096], [8.81, 8.28, 8.207], [6.54, 0.059, 8.027], [5.702, 4.565, 8.269], [2.87, 10.266, 9.283], [1.485, 2.482, 8.473], [2.925, 1.269, 8.8], [9.949, 0.28, 8.517], [4.269, 4.595, 9.602], [4.326, 1.713, 9.96], [9.016, 3.393, 9.358], [8.689, 4.978, 8.44], [7.126, 7.53, 9.152], [6.382, 1.138, 9.724], [3.883, 8.397, 10.502], [2.491, 8.699, 11.774], [9.124, 0.126, 11.853], [2.007, 3.006, 12.057], [10.6, 1.964, 9.645], [4.719, 3.344, 10.872], [7.35, 7.881, 13.05], [8.365, 7.816, 10.612], [1.304, 1.425, 11.033], [10.454, 6.834, 12.608], [8.258, 3.389, 11.082], [7.569, 10.666, 11.263], [1.265, 4.718, 10.846], [0.682, 8.406, 12.335], [9.437, 2.036, 11.566], [1.817, 10.291, 10.93], [3.873, 3.478, 12.459], [6.525, 2.886, 10.988], [5.79, 8.414, 10.289], [8.844, 4.984, 11.836], [10.683, 9.616, 10.824], [8.592, 6.86, 12.208], [0.288, 3.642, 13.14], [7.07, 8.924, 11.561], [10.726, 5.13, 12.016], [10.148, -0.733, 13.755], [-0.387, 2.955, 12.901]], "held_atoms": [0, 1, 2, 3, 4, 5, 6, 7, 8, 9, 10, 11, 12, 13, 14, 15, 16, 17, 18, 19, 20, 21, 22, 23, 24, 25, 26, 27, 28, 29, 30, 31, 32, 33, 34, 35, 36, 37, 38, 39, 40, 41, 42, 43, 44, 45, 46, 47, 48], "kicked_atoms": [81, 93], "direction_of_the_kick": [0, 0, 1], "moves_of_over_0.2_Å_by_the_end_of_the_trial_at_9.606_eV": {"Ga 66": [0.18, -0.02, 0.14], "In 67": [-0.02, 0.21, -0.1], "Zn 68": [0.17, 0.21, -0.3], "O 69": [0.6, 0.38, -0.02], "Zn 70": [-0.31, 0.23, -0.43], "O 74": [0.31, 0.34, 0.2], "O 76": [-0.17, -0.01, 0.24], "O 77": [0.18, 0.19, 0.48], "Ga 78": [0.08, 0.31, 0.04], "O 79": [-0.26, 0.09, -0.05], "O 80": [-0.05, 0.16, 0.18], "Zn 81": [-0.68, -0.87, 4.3], "Zn 83": [-0.26, -0.05, 0.25], "O 85": [0.07, 0.25, -0.13], "O 87": [0.16, 0.13, 0.34], "O 88": [-0.17, 0.16, 0.12], "Ga 89": [0.32, 0.29, 0.31], "O 90": [0.42, 0.27, 0.34], "Ga 92": [0.17, 0.24, 0.47], "Cl 93": [1.77, -2.57, 4.7], "H 94": [0.37, 0.36, 0.83]}}, "run_times": ["r²SCAN relaxation in VASP (95 atoms): 3,119 s on 16 vCPUs (AMD EPYC).", "single point in VASP (r²SCAN), 8 runs (93 to 95 atoms): 319 to 1,235 s each on 16 vCPUs (AMD EPYC, Intel Xeon).", "single points of a free atom or molecule in VASP, in several spin states (r²SCAN), 4 runs (2 atoms): 51 to 131 s each on 16 vCPUs (AMD EPYC).", "a leg of a r²SCAN trajectory in VASP, 22 runs (95 atoms): 3,310 to 7,251 s each on 16 vCPUs (AMD EPYC, Intel Xeon).", "single points in VASP (r²SCAN, r²SCAN+rVV10, PBEsol, RPBE), 2 runs (93 to 95 atoms): 251 to 1,116 s each on 16 vCPUs (AMD EPYC).", "single points of a free atom or molecule in VASP, in several spin states (r²SCAN, r²SCAN+rVV10, PBEsol, RPBE) (2 atoms): 96 s on 16 vCPUs (AMD EPYC).", "r²SCAN single point in VASP, with Bader's charges by critic2 (95 atoms): 315 s on 16 vCPUs (Intel Xeon).", "single points in VASP (r²SCAN, HSE06), 2 runs (93 to 95 atoms): 1,061 to 3,155 s each on 16 vCPUs (AMD EPYC).", "single points of a free atom or molecule in VASP, in several spin states (r²SCAN, HSE06) (2 atoms): 70 s on 16 vCPUs (AMD EPYC)."]}